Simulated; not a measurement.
{"material": "amorphous SiO₂/largely crystalline HfO₂ with an oxide layer of Ce", "family": "dipole layers between amorphous silica and largely crystalline hafnia", "design": {"dopant": "Ce", "codopant": null, "share": 50}, "added_cations_1e14_per_cm2": {"Ce": 7.26}, "method": "Learned potentials made this structure. NEP89 quenched the two films, and PET-MAD relaxed them, and then, with every mass set to 25 u, melted the middle of the stack at 5000 K, held it at 3200 K for 4.5 ps, cooled it to 1400 K in 9 ps and then to 100 K, and relaxed it. r²SCAN at 500 eV (PAW, Γ point, dipole correction) then relaxed it for up to 12 steps, towards 0.12 eV/Å. Atoms tagged 0 stayed where the potentials put them, and those tagged 2 moved as one body. The undoped stacks' and crystalline oxides' values were calculated beforehand in the DFT code, with the same PAW files. A threshold shift is the vacuum step of a blank, which is the same stack with a layer of HfO₂, less this stack's.", "check_against_measurements": "This method missed its check: for six elements, differences between mean shifts were 0.32 V off, where 0.25 was allowed and predicting no change gives 0.44. That supports a large change's direction, and not its size. The other quantities are unchecked. No measured shift was compared for Ce.", "limits": "There is no silicon channel, gate metal or fixed charge, and the layer was put at the interface by hand. The potentials have no explicit long-range electrostatics. PET-MAD's energies favour large dipoles more than r²SCAN's do, so it probably exaggerates differences between layers. The slab's free faces can set its gap. The melt's height is fixed by an assumed volume for each oxide, which the added thickness mostly repeats.", "note": "This is one small glass. Its step scatters from glass to glass by 0.6 to 1.2 V, depending on the layer, so only the mean of many is a prediction. A state's shares are as the DFT code divides it among the atoms, and another division would give other shares.", "zero_of_the_shifts": "The blank only adds HfO₂ to HfO₂, which should shift nothing, yet its vacuum step lies 0.26 ± 0.05 V from that of the stack with no layer, for an unknown cause. So the zero of these shifts is unsure by about that much, and those from the blank were mostly more negative than the measured ones.", "threshold_shift_of_all_cells_V": {"mean": -0.481, "standard_error": 0.057, "cells": 124, "mean_from_the_stack_with_no_layer": -0.22}, "r2SCAN": {"vacuum_step_hafnia_less_silica_eV": -0.838, "slab_gap_eV": 1.164, "highest_filled_state_shares": {"O": 0.94, "Si": 0.04, "Hf": 0.0, "Ce": 0.02}, "lowest_empty_state_shares": {"O": 0.03, "Si": 0.0, "Hf": 0.0, "Ce": 0.97}, "threshold_shift_V": -0.839, "largest_force_left_eV_per_angstrom": 0.101, "dopants": {"Ce": {"effective_coordination_number": 4.29, "oxygen_bond_angstrom": 2.177, "share_of_its_oxygens_on_Si": 0.41, "share_of_its_oxygens_on_Hf": 0.59}}, "Si_O_Si_bridges": 42, "oxygens_on_one_Si": 13, "O_O_bonds": 0}, "structure_from_the_learned_potentials": {"cell_angstrom": [10.5, 10.5, 30.0], "elements": "O O O O Si O O Si Si Si O O Si O O O O Si Si O O O O O Si Si O Si O O O O O Si Si Si O Si Si Si Si O O O O O O Si O O O O O O O O O O Si Si Si O O Si O O Si O O O Si O O O Hf O O Hf O O O Hf O O Hf O Hf Hf O O O O Hf Hf Hf O O O Hf Hf O O O O O O O Hf Hf Hf Hf O O Hf Hf O O O O Hf O O Hf Hf O Hf O Hf O O O Hf O O O O O O Hf O O O O O Ce Ce O Ce O O O Ce Ce O O O Ce O O O O Ce O O O Ce O O", "tags": "010010111110011101101110100110101000000001110010011010100001000001101110212112121222212221121112211222222211111112221111121121121212121222221211111111111111111111111111", "positions_angstrom": [[6.782, 2.084, 7.725], [9.694, 0.946, 10.464], [2.41, 1.189, 8.523], [6.141, 0.869, 5.486], [9.458, 8.687, 12.545], [6.708, 7.78, 6.754], [4.048, 4.011, 14.483], [10.425, 2.215, 11.176], [10.374, 5.139, 10.041], [9.03, 7.025, 14.941], [5.869, 5.87, 12.753], [4.824, 8.987, 5.607], [7.979, 6.825, 7.172], [4.765, 1.548, 15.012], [4.604, 5.864, 10.416], [8.74, 7.503, 13.383], [10.348, 5.186, 8.408], [2.907, 1.884, 9.966], [8.38, 7.334, 10.103], [9.706, 1.882, 8.128], [1.569, 2.142, 10.942], [4.712, 8.018, 11.808], [1.188, 5.76, 10.774], [5.014, 4.557, 7.923], [5.513, 1.235, 11.588], [10.426, 5.354, 6.792], [1.465, 5.712, 6.34], [4.739, 9.07, 13.135], [2.045, 9.109, 9.675], [2.702, 5.34, 8.618], [10.062, 3.629, 10.518], [10.083, 3.88, 6.236], [6.498, 3.61, 14.647], [9.359, 0.531, 8.962], [7.016, 2.098, 6.113], [4.957, 0.007, 6.214], [5.346, 5.989, 5.664], [6.513, 0.741, 8.582], [1.21, 9.049, 8.246], [5.143, 7.518, 6.274], [9.977, 2.309, 6.582], [6.82, 7.224, 10.504], [0.571, 8.5, 12.768], [3.876, 4.106, 18.639], [9.336, 6.486, 6.297], [7.905, 10.429, 8.601], [3.901, 1.008, 10.84], [2.366, 6.455, 7.491], [0.948, 1.643, 6.247], [5.385, 10.389, 12.515], [6.135, 1.193, 10.047], [7.331, 5.355, 7.361], [9.097, 8.524, 10.95], [8.602, 1.874, 5.773], [3.622, 3.429, 9.898], [1.222, 7.476, 8.036], [6.362, 3.542, 5.712], [3.753, 7.246, 7.137], [2.174, 0.802, 6.927], [5.621, 6.71, 11.437], [5.979, 4.816, 6.642], [10.334, 9.829, 8.521], [5.356, 10.391, 7.812], [4.13, 4.898, 9.239], [1.809, 9.721, 6.898], [8.062, 1.43, 14.63], [5.174, 2.834, 14.098], [3.577, 0.885, 6.106], [8.818, 10.085, 13.093], [9.063, 5.953, 10.525], [8.42, 1.216, 13.051], [8.545, 7.534, 8.492], [7.668, 5.631, 22.688], [2.419, 6.929, 20.859], [2.416, 6.75, 22.984], [0.902, 6.922, 18.804], [3.542, 7.123, 15.578], [9.418, 1.499, 22.986], [9.485, 1.741, 20.82], [7.666, 8.158, 22.496], [8.046, 9.905, 19.486], [4.166, 4.167, 24.084], [4.158, 2.91, 22.501], [5.916, 8.123, 24.447], [2.416, 1.502, 22.986], [3.491, 9.267, 18.464], [5.918, 6.749, 22.979], [4.165, 9.416, 24.082], [2.419, 5.316, 24.514], [5.709, 9.482, 20.168], [7.438, 6.976, 18.754], [0.663, 8.157, 22.498], [7.48, 8.199, 20.338], [2.316, 0.385, 19.14], [4.178, 2.988, 20.407], [5.919, 5.315, 24.508], [0.664, 2.908, 22.503], [0.901, 4.387, 18.726], [6.19, 0.59, 18.945], [5.917, 1.499, 22.984], [9.417, 2.872, 24.456], [2.414, 8.124, 24.454], [5.916, 0.063, 24.511], [2.417, 0.065, 24.512], [4.166, 0.384, 22.692], [7.666, 2.907, 22.5], [4.142, 6.743, 18.886], [1.826, 7.58, 14.591], [7.681, 3.229, 20.402], [0.685, 3.11, 20.366], [2.458, 5.569, 19.267], [2.578, 6.447, 12.958], [8.802, 0.664, 16.997], [0.666, 9.412, 24.083], [7.667, 9.412, 24.081], [9.417, 0.062, 24.512], [4.214, 1.413, 19.073], [0.747, 1.77, 18.821], [5.85, 6.986, 20.841], [9.5, 0.682, 18.871], [0.433, 9.744, 19.126], [7.667, 0.382, 22.694], [4.098, 8.294, 20.272], [5.886, 5.634, 18.89], [9.416, 8.12, 24.45], [0.784, 8.207, 20.355], [2.772, 0.906, 17.058], [7.668, 4.165, 24.081], [9.399, 7.372, 20.731], [9.415, 5.314, 24.51], [6.008, 1.764, 20.834], [0.667, 4.164, 24.087], [2.447, 9.479, 20.687], [5.915, 2.875, 24.452], [7.59, 4.408, 18.616], [0.667, 0.381, 22.693], [0.668, 5.629, 22.694], [2.415, 2.874, 24.458], [9.418, 6.748, 22.981], [4.158, 8.159, 22.498], [2.383, 1.713, 20.821], [4.166, 5.633, 22.693], [4.918, 2.58, 12.496], [5.944, 2.211, 17.33], [3.96, 2.593, 16.843], [2.201, 7.811, 11.346], [3.154, 9.052, 13.48], [9.518, 5.581, 18.513], [1.822, 9.081, 15.867], [9.477, 4.149, 16.873], [7.149, 1.565, 12.164], [2.694, 4.217, 12.483], [7.548, 10.01, 15.657], [8.758, 8.354, 15.873], [7.799, 1.918, 18.909], [0.105, 6.658, 15.111], [5.647, 5.906, 14.964], [5.66, 5.182, 16.894], [2.458, 4.24, 20.768], [1.299, 3.679, 13.457], [5.625, 8.653, 14.457], [7.808, 3.131, 16.51], [9.78, 2.044, 12.652], [7.874, 5.967, 15.334], [9.449, 4.317, 20.427], [3.779, 9.342, 16.319], [5.843, 4.273, 20.438], [5.988, 9.971, 17.213]]}, "structure_after_r2SCAN": {"cell_angstrom": [10.5, 10.5, 30.0], "elements": "O O O O Si O O Si Si Si O O Si O O O O Si Si O O O O O Si Si O Si O O O O O Si Si Si O Si Si Si Si O O O O O O Si O O O O O O O O O O Si Si Si O O Si O O Si O O O Si O O O Hf O O Hf O O O Hf O O Hf O Hf Hf O O O O Hf Hf Hf O O O Hf Hf O O O O O O O Hf Hf Hf Hf O O Hf Hf O O O O Hf O O Hf Hf O Hf O Hf O O O Hf O O O O O O Hf O O O O O Ce Ce O Ce O O O Ce Ce O O O Ce O O O O Ce O O O Ce O O", "tags": "010010111110011101101110100110101000000001110010011010100001000001101110212112121222212221121112211222222211111112221111121121121212121222221211111111111111111111111111", "positions_angstrom": [[6.782, 2.084, 7.725], [9.702, 0.955, 10.461], [2.41, 1.189, 8.523], [6.141, 0.869, 5.486], [9.355, 8.738, 12.525], [6.708, 7.78, 6.754], [3.901, 4.074, 14.36], [10.421, 2.24, 11.16], [10.36, 5.163, 10.034], [8.857, 7.096, 14.911], [5.792, 5.931, 12.705], [4.824, 8.987, 5.607], [7.979, 6.825, 7.172], [4.665, 1.634, 14.893], [4.547, 5.905, 10.396], [8.592, 7.571, 13.348], [10.348, 5.186, 8.408], [2.899, 1.891, 9.958], [8.355, 7.354, 10.093], [9.706, 1.882, 8.128], [1.558, 2.166, 10.919], [4.679, 8.088, 11.713], [1.186, 5.784, 10.742], [5.014, 4.557, 7.923], [5.495, 1.281, 11.559], [10.426, 5.354, 6.792], [1.465, 5.712, 6.34], [4.666, 9.12, 13.047], [2.065, 9.148, 9.653], [2.702, 5.34, 8.618], [10.051, 3.653, 10.507], [10.083, 3.88, 6.236], [6.353, 3.736, 14.569], [9.359, 0.531, 8.962], [7.016, 2.098, 6.113], [4.957, 0.007, 6.214], [5.346, 5.989, 5.664], [6.513, 0.741, 8.582], [1.21, 9.049, 8.246], [5.143, 7.518, 6.274], [9.977, 2.309, 6.582], [6.786, 7.216, 10.442], [0.463, 8.514, 12.742], [3.72, 4.202, 18.469], [9.336, 6.486, 6.297], [7.905, 10.429, 8.601], [3.874, 1.02, 10.852], [2.366, 6.455, 7.491], [0.948, 1.643, 6.247], [5.384, 10.447, 12.528], [6.086, 1.194, 10.02], [7.331, 5.355, 7.361], [9.008, 8.583, 10.93], [8.602, 1.874, 5.773], [3.615, 3.436, 9.89], [1.222, 7.476, 8.036], [6.362, 3.542, 5.712], [3.753, 7.246, 7.137], [2.174, 0.802, 6.927], [5.574, 6.759, 11.38], [5.979, 4.816, 6.642], [10.334, 9.829, 8.521], [5.356, 10.391, 7.812], [4.13, 4.898, 9.239], [1.809, 9.721, 6.898], [7.974, 1.576, 14.545], [5.067, 2.931, 13.999], [3.577, 0.885, 6.106], [8.754, 10.151, 13.085], [9.073, 5.999, 10.543], [8.387, 1.291, 13.0], [8.545, 7.534, 8.492], [7.588, 5.796, 22.515], [2.334, 7.092, 20.686], [2.336, 6.915, 22.811], [0.822, 7.088, 18.631], [3.348, 7.216, 15.531], [9.338, 1.664, 22.812], [9.403, 1.907, 20.646], [7.586, 8.322, 22.322], [7.953, 10.098, 19.338], [4.086, 4.331, 23.911], [4.078, 3.075, 22.328], [5.837, 8.288, 24.274], [2.336, 1.666, 22.813], [3.347, 9.375, 18.315], [5.838, 6.914, 22.806], [4.086, 9.58, 23.909], [2.339, 5.481, 24.341], [5.615, 9.635, 19.984], [7.368, 7.17, 18.587], [0.583, 8.322, 22.325], [7.403, 8.387, 20.178], [2.211, 0.536, 19.008], [4.083, 3.139, 20.24], [5.84, 5.48, 24.335], [0.585, 3.072, 22.33], [0.821, 4.552, 18.574], [6.112, 0.768, 18.795], [5.838, 1.664, 22.811], [9.337, 3.036, 24.283], [2.334, 8.288, 24.281], [5.837, 0.228, 24.338], [2.338, 0.23, 24.339], [4.086, 0.549, 22.519], [7.586, 3.072, 22.327], [4.065, 6.878, 18.738], [1.656, 7.646, 14.551], [7.604, 3.408, 20.234], [0.604, 3.281, 20.204], [2.372, 5.726, 19.104], [2.505, 6.526, 12.922], [8.657, 0.783, 16.865], [0.586, 9.577, 23.91], [7.587, 9.576, 23.908], [9.338, 0.227, 24.339], [4.115, 1.546, 18.918], [0.669, 1.936, 18.656], [5.783, 7.147, 20.662], [9.415, 0.857, 18.719], [0.33, 9.912, 18.996], [7.588, 0.547, 22.521], [4.01, 8.449, 20.114], [5.842, 5.837, 18.769], [9.336, 8.285, 24.277], [0.699, 8.364, 20.191], [2.67, 1.015, 16.918], [7.588, 4.33, 23.908], [9.317, 7.544, 20.551], [9.336, 5.479, 24.337], [5.933, 1.929, 20.647], [0.588, 4.328, 23.914], [2.365, 9.645, 20.547], [5.836, 3.039, 24.279], [7.507, 4.6, 18.448], [0.588, 0.545, 22.52], [0.589, 5.794, 22.521], [2.336, 3.039, 24.284], [9.339, 6.913, 22.808], [4.078, 8.324, 22.325], [2.296, 1.88, 20.654], [4.086, 5.798, 22.52], [4.916, 2.662, 12.398], [5.848, 2.349, 17.202], [3.841, 2.745, 16.712], [2.144, 7.867, 11.327], [3.068, 9.115, 13.335], [9.45, 5.751, 18.332], [1.645, 9.242, 15.665], [9.425, 4.237, 16.762], [7.141, 1.615, 12.078], [2.58, 4.293, 12.391], [7.417, 10.146, 15.556], [8.55, 8.422, 15.825], [7.736, 2.113, 18.739], [-0.064, 6.748, 15.112], [5.469, 6.05, 14.889], [5.489, 5.323, 16.795], [2.378, 4.414, 20.621], [1.132, 3.828, 13.318], [5.486, 8.642, 14.38], [7.708, 3.3, 16.361], [9.773, 2.072, 12.631], [7.748, 5.995, 15.308], [9.368, 4.491, 20.253], [3.611, 9.518, 16.185], [5.744, 4.435, 20.258], [5.827, 10.124, 17.073]]}, "run_times": ["melt and quench of 2 cells with the learned potential PET-MAD, 64 runs (168 atoms): 2,114 to 5,692 s each on 4 vCPUs (AMD EPYC, Intel Xeon).", "r²SCAN relaxation, 128 runs (168 atoms): 595 to 18,327 s each on 16 vCPUs (AMD EPYC, Intel Xeon).", "HSE06 single point, 4 runs (168 atoms): 548 to 1,435 s each on 16 vCPUs (AMD EPYC, Intel Xeon)."]}